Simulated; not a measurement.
{"formula": "Hf2Ti4Al3N3", "space_group": "C2/c", "property": "electric field gradients and quadrupole couplings", "method": {"name": "r²SCAN", "program": "dft", "known_error": "In our tests on 74 crystals, 83 quadrupole couplings of various elements lay typically 10% from the measured ones, and within 25% four times in five, though small ones can be far off."}, "notes": ["The gradients are for atoms at rest. Vzz is the tensor's principal value of largest size. A coupling is the size of eQVzz/h, for the isotope's tabulated quadrupole moment Q (Stone, IAEA, INDC(NDS)-0833, 2021). A site's number counts its element's sites in the structure's order.", "Spin–orbit coupling is left out, which can move the gradients at and beside Hf. In our tests it moved some heavy elements' by next to nothing, and Bi's in Bi₂Se₃ by over half."], "caution": "Some of these results are doubtful; see the notes after them.", "structure": {"cell": {"a": 9.169, "b": 5.292, "c": 13.933, "beta": 102.78}, "sites": [["Hf", "8f", 0.0467, 0.0819, 0.8955], ["Ti", "8f", 0.1105, 0.4135, 0.0803], ["Ti", "8f", 0.2249, 0.4185, 0.4198], ["Al", "4e", 0, 0.4858, 0.25], ["Al", "8f", 0.2156, 0.132, 0.2506], ["N", "4c", 0.25, 0.25, 0], ["N", "8f", 0.0826, 0.2476, 0.4999]], "relaxed_in": "r²SCAN", "starting_structure": "a calculated one from the Open Quantum Materials Database"}, "values": {"sites": {"Hf": {"Vzz_1e21_V_per_m2": 6.27, "asymmetry": 0.08, "isotope": "177Hf", "quadrupole_coupling_size_MHz": 511, "highest_NQR_line_MHz": 109}, "Ti1": {"Vzz_1e21_V_per_m2": 0.93, "asymmetry": 0.23, "isotope": "49Ti", "quadrupole_coupling_size_MHz": 5.52, "highest_NQR_line_MHz": 1.18}, "Ti2": {"Vzz_1e21_V_per_m2": 1.0, "asymmetry": 0.22, "isotope": "49Ti", "quadrupole_coupling_size_MHz": 5.99, "highest_NQR_line_MHz": 1.28}, "Al1": {"Vzz_1e21_V_per_m2": -3.34, "asymmetry": 0.6, "Vzz_axis": "at 90° to its shortest bond (to Al)", "isotope": "27Al", "quadrupole_coupling_size_MHz": 11.8, "highest_NQR_line_MHz": 3.35}, "Al2": {"Vzz_1e21_V_per_m2": -3.43, "asymmetry": 0.6, "Vzz_axis": "at 89° to its shortest bond (to Al)", "isotope": "27Al", "quadrupole_coupling_size_MHz": 12.2, "highest_NQR_line_MHz": 3.44}, "N1": {"Vzz_1e21_V_per_m2": 1.19, "asymmetry": 0.21, "isotope": "14N", "quadrupole_coupling_size_MHz": 0.59, "highest_NQR_line_MHz": 0.473}, "N2": {"Vzz_1e21_V_per_m2": -0.58, "asymmetry": 0.86, "isotope": "14N", "quadrupole_coupling_size_MHz": 0.285, "highest_NQR_line_MHz": 0.274}}}, "ground_state": {"method": "r²SCAN", "program": "dft", "energy_above_hull_meV_per_atom": 2, "magnetic_order": "none"}, "notes_on_the_results": {"notes": ["By Löwdin's projections, Al1's p orbital along the axis of Vzz holds 1.05 electrons, and the two across it 0.74 each on average; Al2's p orbital along the axis of Vzz holds 1.04 electrons, and the two across it 0.74 each on average. These counts move charge from anions to cations, so they compare only between sites with like neighbours, and to about 0.03 electron. In our tests such counts followed large changes of a gradient, but not always those of about 10%.", "At Hf, Ti1, Ti2, N1 and N2, a coarser mesh of k-points may change the gradient by up to a quarter, or by 0.04 × 10²¹ V/m² where it is small.", "Where the asymmetry is near 1, Vzz's sign and axis say little."]}, "run_times": {"this_property": ["r²SCAN single point with electric field gradients, 2 runs (24 atoms): 22 s (288 k-points) and 36 s (576 k-points) on 16 vCPUs (AMD EPYC).", "r²SCAN single point (24 atoms, 288 k-points): 31 s on 16 vCPUs (AMD EPYC).", "Together these used 24 vCPU-minutes."]}}